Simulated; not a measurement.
{"formula": "SrNiAs", "space_group": "P6_3/mmc", "property": "orbital make-up of the electronic states", "method": {"name": "r²SCAN, with Löwdin's projections of the states", "program": "our DFT code", "known_error": "In our tests on 61 crystals, our DFT code and VASP agreed within 0.05 eV on a centre and 1 point on a share nine times in ten, but another choice of orbitals often changes a share by 10 to 60% of itself, and typically moves a centre by 0.1 eV, or by 0.3 for an early metal's d and 0.7 for a metal's p."}, "notes": ["Our DFT code projects the states on free atoms' orbitals, made orthogonal by Löwdin's method, and our own script averages over energy, so counts and shares are approximate.", "A shell's centre is the mean energy of the middle 80% of its filled states, over all its element's atoms, and its marks are the means around their 10% and 90% points. Its count includes its share of the bonds, so a formally empty shell has one too.", "Energies are from the Fermi level, and states are counted down to −12 eV, or −17 for As 4s and As 4p. A shell may have gaps between its marks, so its centre is a mean and needn't be a level. Weight in a distant band can pull a mark far out, and the centre too.", "Densities of states are of both spins, and are converged to about 5%, except beside narrow peaks and in dips. Those at the Fermi level are averaged over about 0.1 eV, so beside a steep edge they take in its tail.", "The rest of the states lies in shells that aren't named, such as most elements' outer s, or in no orbital, as between the atoms. Most metals' empty p shells aren't projected on, so their neighbours' counts and shares take in part of that weight.", "The empty d shell of Sr is projected on for the shares, and not for the counts.", "The d shell of Sr is wide enough to take in part of the neighbours' states, so its weight at the Fermi level can be too high."], "caution": "The crystal's structure or ground state is in some doubt; see the notes after the results.", "values": {"filled_shells": {"Ni 3d": {"electrons_per_atom": 9.0, "centre_eV": -1.4, "lower_mark_eV": -3.0, "upper_mark_eV": -0.5}, "As 4s": {"electrons_per_atom": 1.7, "centre_eV": -10.92, "lower_mark_eV": -11.3, "upper_mark_eV": -8.7}, "As 4p": {"electrons_per_atom": 4.4, "centre_eV": -2.95, "lower_mark_eV": -4.5, "upper_mark_eV": -0.5}}, "states_at_the_fermi_level_per_eV_per_atom": 0.69, "mean_states_per_eV_per_atom_in_ranges_from_the_fermi_level": {"−1.5 to 0 eV": 1.74, "−0.3 to 0 eV": 1.04, "0 to 0.3 eV": 0.45, "0 to 1.5 eV": 0.34}, "shares_at_the_fermi_level_percent": {"Ni 3d": 57, "As 4p": 26, "Sr 4d": 11, "As 4s": 1, "the rest": 5}, "states_at_the_fermi_level_per_eV_per_atom_of_its_element": {"Sr 4d": 0.24, "Ni 3d": 1.19, "As 4s": 0.017, "As 4p": 0.54}}, "structure": {"cell": {"a": 4.062, "c": 9.042}, "sites": [["Sr", "2a", 0, 0, 0], ["Ni", "2c", "1/3", "2/3", 0.25], ["As", "2d", "1/3", "2/3", 0.75]], "relaxed_in": "r²SCAN", "starting_structure": "a calculated one from the Open Quantum Materials Database"}, "ground_state": {"method": "r²SCAN", "program": "our DFT code", "energy_above_hull_meV_per_atom": 10, "magnetic_order": "ferromagnetic", "kind_of_order_is_decided_in_this_method": false}, "notes_on_the_results": {"notes": ["Within 1.5 eV of the Fermi level the density of states, per eV and atom and averaged over about 0.1 eV, is highest (3.68) at −1.20 eV. It stays above half of that from −1.58 to −1.07 eV, which reaches beyond those 1.5 eV. Within 1.5 eV of the Fermi level it is lowest (0.21) at +0.60 eV.", "The remaining notes are on the crystal's structure and ground state.", "The magnetic order is undecided, since the lowest states are too close to rank with confidence. DFT often gives a metal weak moments that the real one lacks, so this one's may not be real."]}, "run_times": {"this_property": ["Our DFT code, r²SCAN single point with density of states, 2 runs (6 atoms, 400 k-points, 2,888-point k-mesh for the density of states, spin-polarised): 16 to 25 s each on 16 vCPUs (AMD EPYC).", "Of these, the runs added for the analysis of the shells (methods run: r²SCAN) used 6.7 vCPU-minutes.", "Of these, the runs added for the analysis of the Fermi level (methods run: r²SCAN) used 4.3 vCPU-minutes.", "A calculation may also rest on runs that weren't added for it."]}}